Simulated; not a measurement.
{"formula": "Cu2MgSnTe4", "space_group": "I-42m", "property": "point defect", "of": {"defect": "Ni on Sn's site"}, "method": {"name": "r²SCAN+rVV10 supercell at one k-point, searched from several starting structures in PBEsol, corrected for its size, and set against HSE06's band edges", "program": "VASP 6.6.1, with our DFT code for the band edges and the permittivity, and pydefect 0.10.1 for the correction", "known_error": "Twenty-nine levels of Ti to Cu, nearly all in tetrahedral semiconductors, were 0.2 eV from measured ones on average, but both in gaps of over 3.5 eV were 0.8 too high; formation energies were 0.5 eV off for Schottky and Frenkel pairs, nearly all in halides, and a like calculation of neutral oxygen vacancies was 0.8 eV off."}, "notes": ["Where Ni has a partly filled d or f shell, its levels are less sure, since r²SCAN misplaces such a shell.", "The remaining notes are on the crystal's structure and ground state.", "The ground state's two gaps alone don't show whether spin–orbit coupling has inverted the bands.", "r²SCAN+rVV10 puts Cu's and Ag's filled d levels too high, so such a compound's gap is typically 0.6 to 1.1 eV too narrow, and can close.", "With spin–orbit coupling a gap in r²SCAN+rVV10 is usually too narrow, unless the bands are inverted, so it needn't be nearer the real one than the gap without."], "caution": "Some of these results are doubtful; see the notes after them.", "structure": {"cell": {"a": 6.197, "c": 12.299}, "sites": [["Cu", "4d", 0, 0.5, 0.25], ["Mg", "2a", 0, 0, 0], ["Sn", "2b", 0, 0, 0.5], ["Te", "8i", 0.2497, 0.2497, 0.1405]], "relaxed_in": "r²SCAN+rVV10", "starting_structure": "a calculated one from the Open Quantum Materials Database"}, "values": {"host_band_gap_eV": 0.93, "stable_charges": [0, -1], "transition_levels": [{"charges": "0/-1", "above_valence_band_eV": 0.35, "below_conduction_band_eV": 0.58}], "formation_energy_with_fermi_level_at_valence_band_top_eV": {"+2": 1.88, "+1": 1.68, "0": 1.29, "-1": 1.64, "-2": 2.59, "-3": 4.25}, "formation_energy_with_fermi_level_in_mid_gap_eV": 1.17, "growth_for_these_energies": {"favours_the_defect": "most", "chemical_potentials_from_elements_at_0_K_eV": {"Ni": -0.33, "Sn": -0.36}, "in_equilibrium_with": ["the phases into which the crystal would decompose, in its place", "solid SnTe from the Materials Project", "solid NiTe₂ from the Materials Project", "solid Ni₂SnTe₂ (structure by analogy)"]}, "unpaired_electrons": {"0": 0, "-1": 3}}, "ground_state": {"method": "r²SCAN+rVV10", "program": "our DFT code", "energy_above_hull_meV_per_atom": 28, "magnetic_order": "none"}, "notes_on_the_results": {"notes": ["Charges from +2 to −4 were calculated, in a supercell of 48 atoms whose images lie 11.6 Å apart. There, at one mean-value k-point, away from Γ, VASP relaxed 34 defect structures with PBEsol, and then, with r²SCAN+rVV10, the best at each charge that the defect held. A relaxation stops, often at its first step in the second functional, once it is predicted to gain under 4 meV more in the first or 8 meV in the second, and that gain is counted. One that runs out of steps may have up to 50 meV left. The size correction (after Kumagai and Oba) uses a static permittivity of 11.1 to 12.1 by axis, from our DFT code's perturbation theory with r²SCAN. That functional gives this crystal a direct gap of only 0.41 eV, so the permittivity is a rough one, from a coarse k-mesh that avoids the points of high symmetry.", "Aligned by the mean electrostatic potential, HSE06's valence-band top lies 0.43 eV below r²SCAN+rVV10's, and its conduction-band bottom 0.10 eV above r²SCAN+rVV10's, whose gap is 0.40 eV with the supercell's settings. These values leave out spin–orbit coupling, which narrows the ground state's gap by 0.16 eV. Unless it is said below, a deep level stays put while those edges move, so its depth changes by that edge's shift.", "No positive state was found to be stable in the gap (though the crossing (+1/0) lies only 0.39 eV inside the valence band).", "At a charge of −1, with three unpaired electrons and 51% of the atoms' spin on one Ni, it has 4 Te at 2.55 Å, where Sn had 4 Te at 2.79 Å. At a charge of 0, it has 4 Te at 2.48 to 2.51 Å, where Sn had 4 Te at 2.79 Å.", "These energies put the crystal 28 meV per atom above its competing phases of other formulas, which is within the functional's error, so it is taken as level with them, which narrows the chemical potentials' range or fixes them.", "With the Fermi level at the valence-band top, the formation energy is 6.22 eV at a charge of −4. By these runs that charge is never stable, and in a larger cell the defect may not keep it.", "At a charge of +2 and +1, where it isn't stable, the last carriers may be the band's own, which only so small a cell holds near the defect. The size correction reaches 1.6 eV, so the energy at a charge of −3 is less sure. Only the nearest neighbours are listed, so longer bonds may be left out."]}, "run_times": {"this_property": ["Our DFT code, r²SCAN single point, 2 runs (8 atoms): 11 s (144 k-points) and 16 s (36 k-points) on 4 vCPUs (AMD EPYC).", "Our DFT code, r²SCAN single point with band energies, 3 runs (8 atoms): from 10 s (75 k-points, bands at 4 k-points) to 23 s (5×5×5 k-mesh, bands at 61 k-points) on 4 vCPUs (AMD EPYC), summing to 47 s.", "Our DFT code, HSE06 single point with band energies (8 atoms, 75 k-points, bands at 2 k-points): 76 s on 16 vCPUs (AMD EPYC).", "Our DFT code, HSE06 single point (8 atoms, 75 k-points): 31 s on 16 vCPUs (AMD EPYC).", "Our DFT code, r²SCAN DFPT permittivity and Born charges with their ground state (8 atoms, 32 k-points): 6.8 min on 4 vCPUs (AMD EPYC).", "Our DFT code, r²SCAN DFPT Γ-point phonons with their ground state (8 atoms, 32 k-points): 30 min on 4 vCPUs (AMD EPYC).", "pydefect, finite-size charge corrections, 40 runs: 2 to 4 s each on 4 vCPUs (AMD EPYC), summing to 1.8 min.", "Its runs, timed or not, include those on the perfect crystal, and any on an element, but not those behind its hull of competing phases."]}}